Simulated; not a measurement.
{"fragment": "N", "formula": "N", "covered_by": "acac*, 5 in the cell, or 3.1 a nm²", "abbreviations": {"acac": "acetylacetonate, C5H7O2"}, "face": "Ir(111)", "about": "Part of a network of reactions for the thermal atomic layer deposition of Ir on itself. The slab was cut from the crystal at rev-vdW-DF2's lattice (a = 3.859 Å), and is 11.1 Å thick, with its lowest 67% of atoms held. In rev-vdW-DF2's tests of this slab with Cl, CO and an adatom, a finer k-mesh than the energies' moved an energy of adsorption by up to 0.02 eV (1.0%), a wider cell (where the site was the same) by 0.05 eV (2.3%), and more held layers by 0.06 eV (2.9%), where the percentages are of those energies' mean size.", "method": "Plane-wave PAW DFT in our DFT code. rev-vdW-DF2 made the structures and vibrations, from starts that learned potentials proposed, and r²SCAN+rVV10, optB88-vdW and RPBE are single points on those structures. optB88-vdW is close kin to rev-vdW-DF2, so their agreement shows little. RPBE has no dispersion, so it binds large fragments too weakly, to the slab and to each other. A star marks what is adsorbed. Energies are electronic, with no zero-point energy unless they say so. PET-MAD ran with D3 dispersion. The slab is Ir150, with its lowest 100 atoms held, in a cell of 1.61 nm² by 30 Å, with a dipole correction. Its k-mesh is 2×2 shifted for structures and 3×3 shifted for energies, which are extrapolated from a Gaussian smearing of 0.2 eV. Each energy had a search for lower electronic states. rev-vdW-DF2's also tested for a magnet, and the other methods have spin only where it found one. In a bond or a structure the slab's atoms are marked (s) and the layer's (l), and z is from the slab's highest atom under the layer alone. Atoms count as bonded within 1.22 times the sum of their covalent radii plus 0.1 Å, and hollows of different stacking aren't told apart. Wavenumbers are with the slab held still, so by the reduced mass the stretch of a bond to one of its atoms is too low, by up to about half where that atom is much the lighter. The layer is held still too, so the stretch of a heavy atom's bond to one of its light atoms can be several times too low. The layer's copies are spectators, and whatever the equation names is added to them. Every structure has that same count, which stay whole on the slab but are arranged anew, and its energy is taken against the layer alone, as its own search arranged it, which needn't be the lowest way. What is added can squeeze the spectators into the rest of a small cell, which can cost more than on a wide face at this coverage. Only a metal atom that is added, bare or in a complex, may bond to spectators, and not if one of its ligands is their like. Any other bond to one counts as another species, and so as another step. Whether such a layer would form, or last at a process's temperature, isn't tested here.", "the_layer_alone_in_rev-vdW-DF2": {"copies_by_their_bonds": {"C to 1 Ir; O to 1 Ir (×2)": 3, "C to 1 Ir (×2); O to 1 Ir (×2)": 2}}, "known_errors": ["Against 9 binding energies of H, O and small molecules on Ru, Rh and Ir, derived from measurements, the mean absolute error was 0.33 eV (29% of the mean size) in rev-vdW-DF2, 0.49 (43%) in r²SCAN+rVV10, 0.33 (29%) in optB88-vdW and 0.29 (25%) in RPBE. In rev-vdW-DF2, all of them were too strong. RPBE's error is mostly that of NH₃ and two alkanes, which it binds too weakly or not at all. In rev-vdW-DF2, 7 differences between them of over 0.2 eV (0.61 on average) were 25% off, and 100% had the right sign. So rev-vdW-DF2 missed our pass mark (0.2 eV and 25%, with differences under 50% off and 85% right in sign). Trends between faces are barely tested. No measured case had a halogen, a precursor or a large ligand, or was on Mo or a compound.", "That check is of clean faces. Among spectators only two values were checked, water's binding among O on Ru and CO's barrier to burning among O on Rh (with 0.44 of a layer, against the measured 0.5), and the mean absolute error was 0.18 eV (20% of the mean size) in rev-vdW-DF2, 0.33 (37%) in r²SCAN+rVV10, 0.18 (21%) in optB88-vdW and 0.27 (30%) in RPBE. These are too few for a pass.", "A lower arrangement may exist. A fragment that is no step's reactant has seldom had such a start.", "Of 161 random states and tops on covered faces, a search twice as long from another seed found one lower by over 0.1 eV for 29 (18%), by 1.12 eV at most, and only a higher one for 25. It found one for 1 of the 2 that had none.", "In 14 random cases with no spin in the narrower cells, VASP's r²SCAN+rVV10 gave the saddles' heights over their two ends within 0.008 eV of this program's on average (1.0% of their mean size), and 0.04 eV at worst."], "search": "The learned potential PET-MAD relaxed 73 starts, and then 32 changes to the lowest. Some were set aside, as a spectator broke up (16 starts); it bonded to a spectator (3 starts). Another learned potential relaxed the lowest again. DFT relaxed 4 of the proposed structures.", "reaction": "NH3(g) → N* + 1.5 H2(g)", "its_energy_eV": {"covered": {"rev-vdW-DF2": 0.77, "r²SCAN+rVV10": 0.8, "optB88-vdW": 0.75, "RPBE": 1.28, "range": "0.53 eV, 59% of their mean size (0.05 eV without RPBE)", "signs": "agree"}, "clean": {"rev-vdW-DF2": 0.49, "r²SCAN+rVV10": 0.52, "optB88-vdW": 0.51, "RPBE": 0.91}}, "rise_from_the_clean_face_eV": {"rev-vdW-DF2": 0.28, "r²SCAN+rVV10": 0.28, "optB88-vdW": 0.24, "RPBE": 0.37, "range": "0.13 eV, 44% of their mean size (0.04 eV without RPBE)", "signs": "agree"}, "in_rev-vdW-DF2": {"bonded": "N to 3 Ir", "bonded_on_the_clean_face": "N to 3 Ir", "bonds_to_the_slab_Å": {"N1–Ir(s)": [1.93, 1.94, 2.02]}, "bader_charge_e": -0.76, "work_function_eV": {"the_layer_alone": 3.48, "with_it": 3.5}, "wavenumbers_cm-1": "423 472 553", "to_the_nearest_spectators_Å": ["N1–H(l) 2.60", "N1–C(l) 2.89", "N1–O(l) 3.16"], "structure_Å": "N1 0.00 0.00 1.10; Ir(s) 0.19 -1.54 -0.06; Ir(s) -1.31 0.81 -0.07; Ir(s) 1.53 0.87 0.11; H(l) -1.65 -0.92 2.89; C(l) 1.82 0.80 3.21; O(l) -0.28 3.06 1.83"}, "notes": ["Some of the clean face's values are from a cell of another width."], "run_times": ["a search for a fragment's layers with the learned potential PET-MAD (276 atoms): 7,503 s on 16 vCPUs (AMD EPYC).", "anneals by molecular dynamics, and relaxations with a learned potential, and not DFT (220 atoms): 168 s on one shared H100.", "relaxations with a learned potential, and not DFT, 2 runs (220 to 221 atoms): 2 to 5 s each on one shared H100.", "rev-vdW-DF2 relaxation of a slab in our DFT code, 9 runs (220 to 221 atoms): 359 to 1,259 s each on 16 vCPUs (AMD EPYC, Intel Xeon).", "a run of our DFT code that needed more memory (220 atoms): 724 s on 32 vCPUs (AMD EPYC).", "rev-vdW-DF2 single point on a slab in our DFT code, with a search for lower electronic states (220 atoms): 925 s on 60 vCPUs (Intel Xeon).", "a search for a fragment's poses with the learned potential PET-MAD (151 atoms): 72 s on 16 vCPUs (AMD EPYC).", "a search for a fragment's poses among spectators with the learned potential PET-MAD (221 atoms): 977 s on 16 vCPUs (AMD EPYC).", "rev-vdW-DF2 single point on a slab in our DFT code, with a search for lower electronic states, 3 runs (220 to 221 atoms): 743 to 3,268 s each on 32 vCPUs (AMD EPYC, Intel Xeon).", "r²SCAN+rVV10 single point on a slab in our DFT code, with a search for lower electronic states, 3 runs (220 to 221 atoms): 388 to 532 s each on 32 vCPUs (AMD EPYC).", "optB88-vdW single point on a slab in our DFT code, with a search for lower electronic states, 3 runs (220 to 221 atoms): 149 to 210 s each on 32 vCPUs (AMD EPYC, Intel Xeon).", "RPBE single point on a slab in our DFT code, with a search for lower electronic states, 3 runs (220 to 221 atoms): 128 to 141 s each on 32 vCPUs (AMD EPYC, Intel Xeon).", "rev-vdW-DF2 single point on a slab in our DFT code, with a search for lower electronic states, 2 runs (220 atoms): 160 to 176 s each on 16 vCPUs (AMD EPYC, Intel Xeon).", "rev-vdW-DF2 force constants of an adsorbate by finite differences in our DFT code (221 atoms): 674 s on 16 vCPUs (Intel Xeon)."]}